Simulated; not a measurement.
{"material": "amorphous Ge₂₈As₂₂Se₃₆Te₁₄", "family": "selector and phase-change alloys", "design": {"base": "Se", "second": "As", "second_percent": 22, "third": "Ge", "third_percent": 28, "fourth": "Te", "fourth_percent": 14}, "nominal_atomic_percent": {"As": 22.0, "Ge": 28.0, "Se": 36.0, "Te": 14.0}, "method": "One cell of this glass, which learned potentials quenched from the melt and DFT then relaxed. One cell's values scatter about the glass's. The melts were cooled under a load, which was chosen to bring six trial glasses near their measured densities. So fast a quench leaves more disorder than a real glass has, and the composition may really crystallise or unmix. VASP then calculated the cells in r²SCAN+rVV10 at one k-point, without spin. A cell counts as relaxed if no force is over 0.15 eV/Å. A learned potential proposes how the ions follow a strain or a field, and directions in which it slides are pinned. That can leave one cell's modulus a fifth too high. The moduli are Voigt's averages, an upper bound. Neighbours are counted within 0.4 Å of the sum of their covalent radii but not across four-membered rings, and their means are over the atoms. The mean bond length averages each kind of bond's median. The formation energy is from the elements' crystals and molecules, whose runs had their own cutoff and k-meshes, with no correction. The electrons' responses are plain r²SCAN's. The spectrum is of independent electrons on a finer mesh, with the empty bands raised by HSE06's shift. Tauc's line is fitted where α is 100,000 to 400,000 per cm. The index is at 1550 nm, from that spectrum alone. The index leaves out the defects' absorption, below the Tauc gap or under 0.25 eV in r²SCAN. A nearly gapless cell's index can be a fifth from the others'.", "check_against_measurements": {"summary": "Against measurements on chalcogenide films and glasses, this method's mean error, and its root-mean-square error in a change, were: density 3% low and 4% (32 cases, and 1 with no value); Young's modulus 14% low and 20% (32 cases); index 7% high and 11% (18 cases); dielectric constant κ 4% high and 24% (8 cases, and 2 with no value); Tauc gap 22% low and 29% (27 cases). Over amorphous materials of all sorts, they were 1% high and 2% for 50 bond lengths, and 1% high and 13% for 53 coordination numbers. Between like materials the Tauc gap did no better than predicting no change. There were too few cases to judge dielectric constant κ. No formation energy or thermal conductivity was compared.", "properties": {"density": {"bar": "met", "least_change_taken_as_resolved": "10%"}, "Young's modulus": {"bar": "missed, with an error in a change of 20%, against a bar of 13% and 44% for predicting no change", "least_change_taken_as_resolved": "22%"}, "refractive index": {"bar": "missed, with an error in a change of 11%, against a bar of 3.5% and 22% for predicting no change", "least_change_taken_as_resolved": "13%"}, "mean bond length": {"bar": "missed, with an error in a change of 2.7% among films, against a bar of 2% and 22% for predicting no change", "least_change_taken_as_resolved": "4%"}, "mean coordination number": {"bar": "missed, with an error in a change of 13% (15% among films), against a bar of 10% and 69% for predicting no change", "least_change_taken_as_resolved": "17%"}}, "failed": {"Tauc gap, between like materials": "an error in a change of 29%, against a bar of 9% and 24% for predicting no change"}}, "atoms_in_the_cell": {"As": 22, "Ge": 28, "Se": 36, "Te": 14}, "density_g_per_cm3": 4.828, "youngs_modulus_gpa": 28.749, "mean_coordination": 2.74, "mean_bond_length_angstrom": 2.471, "formation_energy_ev_per_atom": -0.061, "static_dielectric_constant": 13.011, "refractive_index": 3.304, "tauc_gap_ev": 1.046, "bulk_modulus_gpa": 21.776, "shear_modulus_gpa": 11.23, "electronic_dielectric_constant": 9.781, "hse06_gap_between_levels_at_gamma_ev": 1.014, "failures": [], "structure_from_the_learned_potential": {"cubic_cell_side_angstrom": 14.177, "positions_angstrom": {"As": [[10.63, 2.482, 0.827], [11.983, 7.508, 3.448], [4.131, 0.848, 6.013], [11.555, 11.285, 2.438], [13.141, 13.182, 11.224], [7.566, 1.805, 3.522], [12.371, 13.631, 13.553], [1.144, 3.016, 7.623], [8.188, 10.368, 8.434], [3.884, 6.504, 8.709], [9.353, 5.355, 4.604], [9.834, 10.224, 0.983], [10.54, 10.519, 12.799], [3.88, 9.965, 0.108], [14.148, 1.037, 0.097], [5.198, 10.666, 3.179], [0.851, 9.631, 5.454], [6.188, 10.917, 7.045], [11.203, 1.602, 12.789], [10.38, 6.088, 6.667], [0.929, 11.603, 11.272], [7.572, 11.863, 10.376]], "Ge": [[1.282, 9.06, 7.843], [1.812, 6.466, 9.984], [3.898, 7.619, 0.821], [8.406, 3.219, 5.441], [8.913, 0.9, 12.044], [1.522, 12.503, 3.772], [10.544, 4.357, 12.083], [13.269, 0.679, 5.529], [5.299, 2.4, 4.467], [0.473, 0.89, 8.675], [12.713, 1.866, 1.97], [0.471, 11.182, 8.88], [8.749, 7.242, 10.077], [4.027, 3.91, 10.967], [2.082, 7.953, 12.012], [9.16, 3.597, 9.16], [11.212, 8.04, 12.234], [5.453, 2.453, 9.43], [6.918, 5.938, 4.569], [11.867, 4.652, 0.654], [13.076, 5.417, 4.293], [1.749, 13.701, 0.926], [4.848, 0.797, 12.715], [10.456, 10.664, 4.633], [6.617, 9.606, 5.004], [1.488, 7.784, 3.921], [5.93, 5.082, 2.436], [7.047, 12.79, 5.797]], "Se": [[3.485, 13.166, 13.575], [4.919, 6.159, 10.877], [1.594, 4.221, 10.67], [8.737, 9.064, 4.079], [11.572, 1.275, 3.966], [1.103, 5.759, 5.077], [3.984, 9.418, 11.956], [2.482, 0.374, 3.034], [12.444, 0.832, 7.742], [6.011, 6.502, 0.57], [0.24, 1.06, 11.015], [8.988, 6.588, 12.351], [6.888, 8.616, 9.469], [5.95, 12.947, 3.687], [0.911, 2.186, 5.336], [0.0, 7.225, 8.649], [1.028, 11.535, 1.646], [12.842, 5.129, 12.78], [13.726, 4.136, 2.211], [7.9, 5.52, 8.591], [8.271, 10.305, 12.124], [12.025, 4.431, 6.19], [2.203, 6.415, 13.846], [9.31, 2.071, 7.329], [5.839, 7.557, 5.899], [7.878, 2.888, 11.108], [7.671, 3.529, 1.881], [11.316, 4.203, 9.78], [3.557, 2.744, 7.525], [3.756, 7.654, 3.209], [4.76, 0.332, 10.41], [10.8, 8.281, 9.751], [6.33, 0.561, 7.005], [13.647, 12.579, 4.996], [3.595, 8.904, 8.474], [6.184, 4.115, 6.075]], "Te": [[9.537, 13.509, 10.07], [7.173, 14.145, 13.717], [3.042, 11.054, 5.357], [3.755, 3.759, 2.917], [4.122, 3.158, 13.45], [14.111, 9.456, 12.414], [9.472, 12.7, 1.8], [10.48, 6.758, 1.42], [1.967, 13.093, 7.927], [6.399, 10.322, 0.826], [11.732, 9.228, 6.514], [9.65, 12.831, 5.938], [12.119, 11.371, 8.259], [14.025, 7.983, 1.911]]}}, "structure_relaxed_by_dft": {"cubic_cell_side_angstrom": 14.192, "positions_angstrom": {"As": [[10.614, 2.489, 0.918], [11.847, 7.497, 3.868], [3.943, 0.893, 6.075], [11.62, 11.584, 2.384], [13.134, 13.218, 11.294], [7.331, 1.641, 3.618], [12.416, 13.677, 13.656], [1.084, 3.082, 7.661], [8.316, 10.378, 8.433], [3.984, 6.509, 8.73], [9.283, 4.972, 4.133], [9.979, 10.421, 0.87], [10.703, 10.684, 12.681], [3.892, 9.885, 0.172], [14.19, 1.138, 0.138], [5.186, 10.524, 3.176], [0.988, 9.596, 5.496], [6.295, 10.825, 7.019], [11.174, 1.623, 12.86], [10.358, 6.322, 5.837], [0.957, 11.638, 11.332], [7.602, 11.879, 10.36]], "Ge": [[1.353, 9.088, 7.896], [1.89, 6.46, 9.977], [3.908, 7.529, 0.811], [8.306, 3.129, 5.437], [8.893, 0.874, 12.093], [1.513, 12.544, 3.819], [10.536, 4.338, 12.155], [13.298, 0.696, 5.564], [5.116, 2.41, 4.503], [0.43, 0.944, 8.724], [12.74, 1.902, 2.016], [0.482, 11.208, 8.944], [8.852, 7.179, 10.046], [4.08, 3.887, 10.991], [2.104, 7.925, 12.025], [9.129, 3.583, 9.169], [11.322, 8.104, 12.219], [5.568, 2.426, 9.498], [6.928, 5.769, 4.348], [11.831, 4.723, 0.78], [13.183, 5.462, 4.384], [1.721, 13.76, 0.945], [4.806, 0.754, 12.742], [10.513, 10.936, 4.586], [6.757, 9.59, 4.941], [1.567, 7.808, 3.882], [5.799, 4.937, 2.318], [6.96, 12.798, 5.798]], "Se": [[3.484, 13.148, 13.675], [4.953, 6.15, 10.944], [1.651, 4.172, 10.599], [8.88, 9.274, 3.931], [11.595, 1.222, 3.977], [1.173, 5.852, 5.188], [3.991, 9.43, 12.002], [2.467, 0.397, 3.06], [12.424, 0.928, 7.746], [6.0, 6.376, 0.472], [0.162, 1.114, 11.074], [8.991, 6.52, 12.326], [7.02, 8.605, 9.427], [5.86, 12.856, 3.694], [0.921, 2.204, 5.359], [0.086, 7.21, 8.635], [0.988, 11.601, 1.679], [12.815, 5.06, 12.881], [13.742, 4.206, 2.242], [7.96, 5.509, 8.541], [8.428, 10.307, 12.059], [11.964, 4.539, 6.178], [2.193, 6.345, 13.838], [9.177, 2.009, 7.366], [6.229, 7.463, 5.839], [7.809, 2.867, 11.13], [7.336, 3.172, 1.769], [11.304, 4.054, 9.857], [3.518, 2.782, 7.611], [3.869, 7.588, 3.217], [4.767, 0.339, 10.428], [10.906, 8.193, 9.717], [6.143, 0.494, 7.069], [13.704, 12.588, 5.142], [3.667, 8.91, 8.573], [6.097, 4.123, 6.016]], "Te": [[9.543, 13.562, 10.056], [7.109, 14.024, 13.683], [3.087, 11.123, 5.409], [3.583, 3.73, 2.91], [4.009, 3.094, 13.47], [14.133, 9.46, 12.44], [9.479, 12.878, 1.702], [10.561, 6.899, 1.638], [1.976, 13.189, 8.033], [6.418, 10.256, 0.829], [11.739, 9.518, 6.486], [9.579, 13.043, 5.894], [12.119, 11.409, 8.454], [14.115, 8.177, 2.014]]}}, "run_times": ["melt and quench on a learned NEP in LAMMPS, and an anneal on PET-MAD-S 1.6, 6 runs (100 atoms): 1,270 to 1,342 s each on 4 vCPUs (AMD EPYC).", "r²SCAN+rVV10 relaxation in VASP, 6 runs (100 atoms): 810 to 2,263 s each on 16 vCPUs (AMD EPYC).", "r²SCAN response to a field in VASP, 4 runs (100 atoms): 1,163 to 3,202 s each on 16 vCPUs (AMD EPYC, Intel Xeon).", "r²SCAN+rVV10 force constants in VASP, 4 runs (100 atoms): 345 to 596 s each on 16 vCPUs (AMD EPYC, Intel Xeon).", "r²SCAN+rVV10 elastic constants in VASP, 6 runs (100 atoms): 570 to 1,208 s each on 16 vCPUs (AMD EPYC, Intel Xeon).", "HSE06 levels in VASP, 4 runs (100 atoms): 170 to 384 s each on 16 vCPUs (AMD EPYC, Intel Xeon).", "r²SCAN optical spectrum in VASP, 4 runs (100 atoms): 355 to 652 s each on 16 vCPUs (AMD EPYC, Intel Xeon)."]}